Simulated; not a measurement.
{"formula": "NaCrPu2N4", "space_group": "Cmcm", "property": "magnetic ground state among collinear orders", "method": {"name": "r²SCAN", "program": "dft", "known_error": "On compounds of Ce, Yb and the actinides in our tests, it told rightly whether a magnet has a net moment or is an antiferromagnet in 29 of 41, and gave moments to 30 of 43 that have no magnetic order."}, "notes": ["The moments are spins alone, and a site's is that within a sphere whose radius is about 0.4 of its atom's shortest bond.", "A label such as N1 counts that element's sites, in the structure's order.", "The values with spin–orbit coupling rest on a further run, with no atom moved and the spins started along c. All the others leave it out. A small change in an actinide's spin doesn't show that the coupling matters little.", "The polarisation is averaged over about 0.1 eV.", "A partly filled 5f shell has several states in r²SCAN, and a calculation can end in one that is up to 0.1 eV per atom above the lowest, with another gap and another ranking of the magnetic orders. In our tests, r²SCAN's volumes for metals with moments on plutonium ran from 6% too small to 10% too large.", "The moments on plutonium are the spins alone, without the orbital moment, which opposes the spin and is usually as large or larger. The real moments on plutonium, and their order, may be quite different, and in many such metals they vanish.", "The fillings of the 5f orbitals in these states weren't compared, so some of the difference between them may not be a coupling of the spins.", "r²SCAN can give a metal moments that are too large, or that the real one lacks, and can choose the wrong order."], "caution": "Some of these results are doubtful; see the notes after them.", "values": {"magnetic_order": "ferromagnetic", "kind_of_order_is_decided_in_this_method": true, "net_moment_μB_per_formula_unit": 11.0, "magnetisation_T": 1.05, "site_moments_μB": {"Cr": 1.86, "Pu": 3.89, "N1": -0.25, "N2": -0.19, "N3": -0.21}, "spin_polarisation_at_fermi_level_percent": 100, "whole_band_gap_of_the_insulating_spin_eV": 2.06, "with_spin_orbit": {"sizes_of_spin_moments_μB": {"Cr": 1.87, "Pu": 3.69, "N": 0.2}, "net_spin_moment_μB_per_formula_unit": 10.67}, "without_it_on_the_same_k_points": {"sizes_of_spin_moments_μB": {"Cr": 1.85, "Pu": 3.89, "N": 0.22}, "net_spin_moment_μB_per_formula_unit": 11.0}, "list_of_orders": [{"order": "parallel spins", "energy_meV_per_magnetic_atom": 0}, {"order": "spins opposed in none of the Cr–Pu pairs at 3.06 Å, all of the Pu–Pu pairs at 3.31 Å, none at 3.54 Å, none of the Cr–Pu pairs at 4.06 Å, all of the Pu–Pu pairs at 4.79 Å and none at 4.82 Å", "energy_meV_per_magnetic_atom": 31}, {"order": "spins opposed in none of the Cr–Pu pairs at 3.06 Å, none of the Pu–Pu pairs at 3.31 Å, all at 3.54 Å, all of the Cr–Pu pairs at 4.06 Å, none of the Pu–Pu pairs at 4.79 Å and none at 4.82 Å", "energy_meV_per_magnetic_atom": 86}, {"order": "Cr opposed to Pu (spins opposed in all of the Cr–Pu pairs at 3.06 Å, none of the Pu–Pu pairs at 3.31 Å, none at 3.54 Å, all of the Cr–Pu pairs at 4.06 Å, none of the Pu–Pu pairs at 4.79 Å and none at 4.82 Å)", "energy_meV_per_magnetic_atom": 197}]}, "structure": {"cell": {"a": 3.473, "b": 12.121, "c": 11.655}, "sites": [["Na", "4c", 0, 0.0672, 0.25], ["Cr", "4c", 0, 0.8114, 0.25], ["Pu", "8f", 0, 0.3701, 0.0431], ["N", "4a", 0, 0, 0], ["N", "4c", 0, 0.3881, 0.25], ["N", "8f", 0, 0.2483, 0.6059]], "relaxed_in": "r²SCAN", "starting_structure": "a calculated one from the Alexandria database"}, "ground_state": {"method": "r²SCAN", "program": "dft", "energy_above_hull_meV_per_atom": 79}, "notes_on_the_results": {"notes": ["By their coarse meshes of k-points, the list's energies can be several meV off.", "The pairs that N bridges at over 140° are Cr–N–Pu at 4.06 Å (163°); and Pu–N–Pu at 4.79 Å (180°) and 4.82 Å (170°).", "This is the lowest state found from 18 collinear starts. The list's distances and energies, per Cr or Pu atom, are from rougher runs with fewer k-points, on the structure relaxed from parallel spins. With the two compared states relaxed and with the full k-points, the best other state lies 30 meV per Cr or Pu atom higher. The list leaves out further states, from +99 up.", "It is a half-metal, with its gap in the minority spin. DFT can miss strong correlation in the 5f bands of plutonium, so the real states at the Fermi level may be quite different.", "Without a U, r²SCAN may turn an insulating nitride with moments into a metal: in our tests HSE06 opened a gap of over 0.3 eV in 12 of 40 such metals."]}}